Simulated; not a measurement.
{"formula": "NaAgGeBr4", "space_group": "Imma", "property": "refractive index and optical absorption", "method": {"name": "r²SCAN+rVV10 by independent particles, moved to HSE06's gap, without excitons, local fields, phonons or spin–orbit coupling", "program": "dft", "known_error": "In our tests on 54 crystals with direct gaps over 1.2 eV, it missed the refractive index measured below the gap by 3% on average, while Abbe numbers were about a quarter too high, and absorption near the edge was often only half the measured."}, "notes": ["The onsets share the error of HSE06's gap. In our tests on 80 compounds of Cu or Ag, HSE06 missed the measured gap by 0.35 eV on average, and was usually too narrow.", "Coordinates of k are in the reciprocal axes of the conventional cell.", "The remaining notes are on the crystal's structure and ground state.", "r²SCAN+rVV10 puts Cu's and Ag's filled d levels too high, so such a compound's gap is typically 1 to 2 eV too narrow, and can close."], "structure": {"cell": {"a": 8.17, "b": 8.233, "c": 12.015}, "sites": [["Na", "4c", 0.25, 0.25, 0.25], ["Ag", "4e", 0, 0.25, 0.6363], ["Ge", "4a", 0, 0, 0], ["Br", "8h", 0, 0.0074, 0.2311], ["Br", "8i", 0.2404, 0.25, 1.0037]], "relaxed_in": "r²SCAN+rVV10", "starting_structure": "a calculated one from the Alexandria database"}, "values": {"refractive_index_at_long_wavelengths": 2.11, "electronic_permittivity": 4.45, "refractive_index_at_589_nm": 2.22, "refractive_index_at_589_nm_by_polarisation": {"along a": 2.2, "along b": 2.21, "along c": 2.25}, "birefringence_at_long_wavelengths": 0.045, "birefringence_at_589_nm": 0.048, "abbe_number": 13, "onset_of_direct_absorption_at_1_per_μm_eV": 3.36, "onset_above_band_gap_eV": 0.2, "onset_of_direct_absorption_at_10_per_μm_eV": 3.8, "direct_absorption_at_589_nm_per_μm": 0, "efficiency_of_an_ideal_solar_cell_0.5_μm_thick_by_direct_absorption_percent": 1.8}, "ground_state": {"method": "r²SCAN+rVV10", "program": "dft", "energy_above_hull_meV_per_atom": 38, "magnetic_order": "none"}, "notes_on_the_results": {"notes": ["Every transition is moved up by 0.64 eV, which makes the least direct gap 3.34 eV, as in HSE06. The band gap in HSE06 is 3.15 eV, and without phonons nothing is absorbed between the two.", "The transition across r²SCAN+rVV10's least direct gap, at the zone-boundary point k = (0.5, 0, 0.5), is weak: its Kane energy 2|p|²/m is 0.90 eV, as a mean over polarisations (1.9 along a, 0.00 along b and 0.77 along c). The first transition at that point whose mean Kane energy is 1 eV or more lies 0.56 eV higher.", "Some polarisation reaches 1 per μm at 3.34 eV, and at 3.69 eV all of them do, a spread of 0.35 eV. By axis, it is first reached at 3.34 eV along a, 3.69 eV along b and 3.37 eV along c.", "Up to 10 eV, the mean ε₂, smoothed by 0.1 eV, has a peak of 7.2 at 4.9 eV.", "Sunlight (AM1.5G) offers 1.2 mA/cm² above the band gap of 3.15 eV, of which a film 500 nm thick on a mirror, with no reflection at its front, absorbs 0.7 by direct transitions. With only the radiative loss of a perfect absorber with that gap, a film's efficiency would be 1.8%."]}, "run_times": {"this_property": ["HSE06 single point with band energies (14 atoms, 3×3×3 k-mesh, bands at 7 k-points): 28 s on 16 vCPUs (Intel Xeon).", "r²SCAN+rVV10 single point with independent-particle optics (14 atoms, 48 k-points, 142 bands, k·p interpolation between the k-points): 2.5 min on 4 vCPUs (Intel Xeon).", "r²SCAN+rVV10 single point with independent-particle optics (14 atoms, 48 k-points, 1 k-point for the optics, 31 empty bands): 68 s on 4 vCPUs (Intel Xeon).", "Together these used 22 vCPU-minutes."]}}